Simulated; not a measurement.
{"formula": "Ba2La2Co4O11", "space_group": "P2/m", "property": "phonon spectrum", "method": {"name": "harmonic phonons by finite displacements in r²SCAN+U", "program": "Our DFT code for the forces and phonopy 4.13 for the interpolation, with our own scripts for the force constants and sums", "known_error": "In our tests of r²SCAN, 11 of 136 crystals with a measured structure had an imaginary mode, and in 7 crystals whose lowest mode was at 20i to 73i cm⁻¹, VASP's lay within 9 cm⁻¹ of it."}, "notes": ["Those differ slightly, which adds to the error of any difference between the runs, and can by itself fail a check.", "The force constants are from frozen waves at 8 distinct wavevectors, on a superlattice that is at least 7 Å across.", "Its magnetic state has less symmetry than its space group, as has any distortion that comes with it, which can split modes, and where it makes two kinds of one named point, the softer is listed.", "The electrons are smeared by 0.15 eV, which weakens any anomaly that comes from the Fermi surface.", "The zone's boundary is listed only where a wave doubles the cell.", "r²SCAN can invent an imaginary mode in a magnetic metal: in our test it gave a stable ferromagnet (hcp Co) a large one, in two programs.", "The k-points can move a metal's low modes far: in our tests a denser mesh raised one by half in one metal, and made a large imaginary one real in another.", "The dispersion's lines are in the reciprocal axes of the conventional cell, and run from Γ up to the wave that doubles the primitive cell. A point with * is interpolated, which is least sure for the lowest branches, and can make a real mode imaginary. On a superlattice under 10 Å across, a low mode with * can be off by half or more, as one was in our test of HfVGe.", "A negative frequency is an imaginary one.", "Wavevectors q are in the reciprocal axes of the conventional cell.", "The remaining notes are on the crystal's structure and ground state.", "r²SCAN+U can choose the wrong magnetic order, or give one to a crystal that really has none.", "With a U, an order of the d orbitals can distort a crystal far more than it really does."], "caution": "Some of these results are doubtful; see the notes after them.", "structure": {"cell": {"a": 7.723, "b": 3.963, "c": 7.918, "beta": 90.12}, "sites": [["Ba", "2m", 0.0001, 0, 0.752], ["La", "2m", 0.4985, 0, 0.7671], ["Co", "2n", 0.25, 0.5, 0.4992], ["Co", "2n", 0.2506, 0.5, 0.0008], ["O", "1b", 0, 0.5, 0], ["O", "1e", 0.5, 0.5, 0], ["O", "1f", 0, 0.5, 0.5], ["O", "2m", 0.2653, 0, 0.9997], ["O", "2m", 0.2978, 0, 0.5008], ["O", "2n", 0.2893, 0.5, 0.7265], ["O", "2n", 0.2938, 0.5, 0.2742]], "relaxed_in": "r²SCAN+U (U = 2.3 eV on Co)", "starting_structure": "a calculated one from the Open Quantum Materials Database"}, "values": {"has_imaginary_modes": null, "most_imaginary_frequency_cm-1": null, "most_imaginary_at": null, "highest_frequency_cm-1": null, "optical_frequencies_at_gamma_cm-1": null, "frequencies_at_zone_boundary_cm-1": null, "dispersion_cm-1": null, "density_of_states": null, "mean_frequency_cm-1": null, "zero_point_energy_meV_per_atom": null, "vibrational_entropy_J_per_K_mol_atoms": null, "isochoric_heat_capacity_J_per_K_mol_atoms": null}, "ground_state": {"method": "r²SCAN+U", "program": "our DFT code", "energy_above_hull_meV_per_atom": 18, "magnetic_order": "antiferromagnetic"}, "notes_on_the_results": {"notes": ["The imaginary modes weren't calculated again with more k-points, although too few can make one where the bands are steep.", "There are imaginary modes at 4 of the 8 wavevectors that were calculated. The lowest calculated mode is 390i cm⁻¹ at q = (0, 1/2, 1/2). It has 90% of its kinetic energy on O. O moves furthest. So the crystal, as calculated, would distort at 0 K. But the noise in the force constants is put at 0.52 eV/Å², far above the usual. With a Hubbard U that can mean that the slightest shifts rearrange the electrons, so that the forces aren't proportional to them. The size of that frequency then means little.", "The sums over the modes don't count as values, since they need every mode to be real. With every imaginary mode, which is 2.4% of all, taken as a real one of the same size, the sums over the zone give a mean frequency of 272 cm⁻¹, a zero-point energy of 50.5 meV per atom, and at 298 K an entropy of 24.5 and a heat capacity of 21.2 J/(K·mol of atoms).", "With a Hubbard U, so large an imaginary mode, beside unusually noisy force constants, may mean that the electrons' calculated state is itself unstable, or nearly so, to an order of charges or orbitals that its cell or symmetry leaves out. It then doesn't show that the real crystal distorts. So none of its frequencies counts as a value.", "It's calculated as a metal, without LO–TO splitting, so if the real crystal has a gap, the top of each band of modes may be too low.", "The forces are those of its calculated antiferromagnetic order at 0 K.", "Its d or f orbitals are ordered, and how its modes split depends on which of their states the search found.", "The remaining notes are on the crystal's structure and ground state.", "The crystal's structure is within 0.1 Å of space group Pmmm.", "The crystal's relaxation began in space group Pmmm with 19 atoms in the primitive cell, and didn't keep that symmetry.", "The crystal comes out as a metal with its U, which suits insulators: a U favours moments, and an order of charges or orbitals that would open a gap can be missed."]}, "run_times": {"this_property": ["Our DFT code, r²SCAN+U single point, 251 runs (spin-polarised): from 3.5 min (38 atoms, 96 k-points) to 90 min (76 atoms, 48 k-points) on 16 vCPUs, summing to 91 h.", "Our DFT code, r²SCAN+U single point, with its SCF unconverged, 25 runs (76 atoms, 48 k-points, spin-polarised): 2.0 to 4.9 h each on 16 vCPUs (AMD EPYC), summing to 81 h.", "Our DFT code, r²SCAN+U single point, 11 runs (76 atoms, 48 k-points, spin-polarised): 2.0 to 5.1 h each on 32 vCPUs, summing to 42 h.", "Our DFT code, r²SCAN+U single point, 3 runs (76 atoms, 48 k-points, spin-polarised): 4.2 to 4.7 h each on 16 vCPUs (AMD EPYC), summing to 13 h.", "phonopy, phonon spectrum and thermal properties from given force constants (19 atoms): 3 s on 4 vCPUs (AMD EPYC).", "phonopy, phonon density of states from given force constants (19 atoms): 3 s on 4 vCPUs (AMD EPYC).", "phonopy, phonon dispersion from given force constants (19 atoms): 2 s on 4 vCPUs (AMD EPYC).", "Together these used 4296 vCPU-hours."]}}